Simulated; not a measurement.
{"material": "amorphous Zr₀.₇La₀.₃O₁.₈₅ on In₂AsP", "family": "amorphous insulators on silicon, germanium and other cubic channels", "design": {"channel": "In2AsP", "host": "Zr", "guest": "La", "share": 0.3, "nitrogen": 0}, "what": "one periodic stack of amorphous Zr₀.₇La₀.₃O₁.₈₅ and In₂AsP(001), with two interfaces", "formula": "In48La14Zr33As20O99P20", "method": "A stack is periodic, with two abrupt interfaces on In₂AsP(001), and has no native oxide, interlayer, hydrogen or fixed charge. Both of the channel's faces end in In. The insulator has just enough extra anions to take the electrons of the faces' cut bonds. The channel is an unstrained, ordered cell of eight atoms, and not a random alloy. The insulator was melted and quenched between the faces by the learned potential PET-MAD, with every mass set to 25 u, under restraints that keep the channel whole, its back bonds free of anions, the anions apart and the film unpolarised. Then r²SCAN relaxed it for up to about eight steps at one k-point, with the channel's inner planes held, and lined up the two sides by the potentials at their atoms. The insulator's edges are medians over 6 cells of the glass alone, which PET-MAD quenched and r²SCAN relaxed. They are from PBE0 with 1/ε∞ of exact exchange, in one snapshot of PET-MAD's zero-point and 300 K vibrations. The channel's edges are HSE06's at r²SCAN's lattice, with the valence edge raised as spin–orbit coupling raises r²SCAN's. The code is our DFT code, but for the channel's lattice and spin–orbit shift and the glass's ε∞, which are VASP's.", "check_against_measurements": {"summary": "This method failed its check, against internal photoemission from one group on 12 channels and photoemission from seven groups on silicon. Between channels, a change in the insulator's conduction edge over the channel's valence edge was 0.68 eV off (root mean square), where 0.5 was allowed and predicting no change gives 0.70. A change of insulator was 0.69 eV off for electrons, against 0.64, and 0.87 for holes, against 0.92. Without silica, both were about twice as far off as predicting no change. Against internal photoemission, the conduction edges of insulators other than silica lay 0.5 eV too low on silicon, on average, and 0.5 eV too high on germanium. Barriers for holes were 0.7 eV too high on average, and Al₂O₃'s and HfO₂'s on silicon 0.9 to 2.3 eV too high. Nine of the alloy channels weren't compared, SiGe among them. The channel's gap, which the barrier for electrons subtracts, is unchecked, as are the density, the permittivity and the bonds.", "properties": {}}, "caveats": ["The potential feels no long-range field, and it sets where the ions near the interface end up, and so the interface's dipole. Melting eight pairs again in r²SCAN moved their mean barriers by up to 0.7 eV, and the standard errors leave that out.", "A stack has a gap if r²SCAN gives it over 0.3 eV at its one k-point. The others are averaged in, and the mean is unsound if they are the majority.", "By our own rule, a cell is partly crystallised if its cations' strongest Bragg peak is over half a perfect crystal's. Glassy ones have 0.15 to 0.4 of it, and some lie between.", "The hybrid's gaps of these glasses can miss those of real films by about 2 eV either way. Silica's is 9.9 eV against a measured 8.9 (Afanas'ev and Stesmans, 2000)."], "this_stack": {"electron_barrier_ev": 2.641, "hole_barrier_ev": 2.343, "r2scan_gap_at_one_k_point_ev": 1.462}, "mean_of_all_stacks": {"electron_barrier_ev": 2.724, "hole_barrier_ev": 2.262, "percent_with_a_gap": 100.0}, "partly_crystallised": false, "strongest_bragg_peak_of_the_cations": 0.249, "mean_atom_of_the_channel_faces": {"bonds_to_insulator_anions": 2.25, "bonds_to_insulator_cations": 0.062, "bonds_along_the_face": 0.0, "share_with_under_four_bonds": 0.062}, "largest_force_left_ev_angstrom": 0.123, "quench_ps": 13.8, "structure_from_learned_potential": {"lattice_angstrom": [[12.012, 0.0, 0.0], [0.0, 12.012, 0.0], [0.0, 0.0, 31.633]], "sites_fractional": [["In", 0.9583, 0.0073, 0.4821], ["In", 0.3003, 0.2732, 0.4914], ["In", 0.0264, 0.469, 0.4642], ["In", 0.2608, 0.7936, 0.4838], ["In", 0.5031, 0.991, 0.471], ["In", 0.78, 0.2764, 0.4712], ["In", 0.4908, 0.4986, 0.4798], ["In", 0.7758, 0.7831, 0.4757], ["P", 0.1576, 0.356, 0.4238], ["As", 0.3784, 0.1342, 0.4317], ["P", 0.1154, 0.8877, 0.4344], ["As", 0.3692, 0.6395, 0.4353], ["P", 0.6266, 0.3867, 0.4291], ["As", 0.8743, 0.1296, 0.4208], ["P", 0.6328, 0.8714, 0.4262], ["As", 0.8864, 0.6246, 0.4317], ["In", 0.0133, 0.254, 0.378], ["In", 0.2419, 0.0026, 0.3828], ["In", 0.0109, 0.754, 0.3822], ["In", 0.2516, 0.5076, 0.3805], ["In", 0.5109, 0.2563, 0.3812], ["In", 0.7457, 0.0015, 0.3772], ["In", 0.5018, 0.7462, 0.3808], ["In", 0.7487, 0.5071, 0.381], ["P", 0.125, 0.125, 0.3322], ["As", 0.375, 0.375, 0.3322], ["P", 0.125, 0.625, 0.3322], ["As", 0.375, 0.875, 0.3322], ["P", 0.625, 0.125, 0.3322], ["As", 0.875, 0.375, 0.3322], ["P", 0.625, 0.625, 0.3322], ["As", 0.875, 0.875, 0.3322], ["In", 0.004, 0.0, 0.2848], ["In", 0.246, 0.25, 0.2848], ["In", 0.004, 0.5, 0.2848], ["In", 0.246, 0.75, 0.2848], ["In", 0.504, 0.0, 0.2848], ["In", 0.746, 0.25, 0.2848], ["In", 0.504, 0.5, 0.2848], ["In", 0.746, 0.75, 0.2848], ["P", 0.125, 0.375, 0.2373], ["As", 0.375, 0.125, 0.2373], ["P", 0.125, 0.875, 0.2373], ["As", 0.375, 0.625, 0.2373], ["P", 0.625, 0.375, 0.2373], ["As", 0.875, 0.125, 0.2373], ["P", 0.625, 0.875, 0.2373], ["As", 0.875, 0.625, 0.2373], ["In", 0.004, 0.25, 0.1899], ["In", 0.246, 0.0, 0.1899], ["In", 0.004, 0.75, 0.1899], ["In", 0.246, 0.5, 0.1899], ["In", 0.504, 0.25, 0.1899], ["In", 0.746, 0.0, 0.1899], ["In", 0.504, 0.75, 0.1899], ["In", 0.746, 0.5, 0.1899], ["P", 0.125, 0.125, 0.1424], ["As", 0.375, 0.375, 0.1424], ["P", 0.125, 0.625, 0.1424], ["As", 0.375, 0.875, 0.1424], ["P", 0.625, 0.125, 0.1424], ["As", 0.875, 0.375, 0.1424], ["P", 0.625, 0.625, 0.1424], ["As", 0.875, 0.875, 0.1424], ["In", 0.0066, 0.9956, 0.0947], ["In", 0.2423, 0.2563, 0.0945], ["In", 0.0044, 0.5012, 0.0949], ["In", 0.2482, 0.7488, 0.0931], ["In", 0.5094, 0.9933, 0.0939], ["In", 0.748, 0.25, 0.0963], ["In", 0.5084, 0.497, 0.0962], ["In", 0.7514, 0.7498, 0.0921], ["P", 0.1115, 0.3704, 0.0461], ["As", 0.3867, 0.1347, 0.0481], ["P", 0.1242, 0.8696, 0.0408], ["As", 0.3762, 0.6127, 0.048], ["P", 0.642, 0.3864, 0.0488], ["As", 0.8797, 0.1269, 0.0507], ["P", 0.6271, 0.8688, 0.0426], ["As", 0.9006, 0.6378, 0.0429], ["In", 0.9833, 0.247, 0.9944], ["In", 0.2206, 0.0392, 0.012], ["In", 0.0414, 0.7258, 0.9834], ["In", 0.2369, 0.4913, 0.0015], ["In", 0.5345, 0.2495, 0.0049], ["In", 0.7511, 0.0089, 0.0028], ["In", 0.5221, 0.7128, 0.9995], ["In", 0.7808, 0.4984, 0.9998], ["O", 0.624, 0.9936, 0.7468], ["O", 0.9569, 0.7212, 0.9277], ["O", 0.4516, 0.5656, 0.9426], ["Zr", 0.9897, 0.9799, 0.8103], ["Zr", 0.7139, 0.0943, 0.5471], ["O", 0.7544, 0.2077, 0.7708], ["O", 0.2467, 0.2281, 0.8007], ["O", 0.44, 0.08, 0.6644], ["O", 0.8551, 0.8969, 0.5166], ["Zr", 0.4031, 0.4406, 0.7565], ["O", 0.1591, 0.2912, 0.5315], ["O", 0.6133, 0.1558, 0.5941], ["O", 0.6633, 0.2376, 0.5183], ["O", 0.668, 0.1518, 0.9809], ["O", 0.0279, 0.5424, 0.7677], ["O", 0.0342, 0.1581, 0.6013], ["O", 0.8752, 0.3781, 0.7417], ["Zr", 0.6128, 0.1652, 0.9179], ["Zr", 0.4008, 0.4127, 0.9119], ["O", 0.0745, 0.0968, 0.5157], ["Zr", 0.3137, 0.3148, 0.6624], ["Zr", 0.4473, 0.1533, 0.6021], ["O", 0.7793, 0.6689, 0.6117], ["O", 0.5602, 0.7515, 0.7616], ["O", 0.8461, 0.8335, 0.6544], ["O", 0.5721, 0.887, 0.827], ["La", 0.9256, 0.5882, 0.5496], ["O", 0.1515, 0.629, 0.8275], ["Zr", 0.607, 0.4846, 0.6784], ["La", 0.4725, 0.9066, 0.8926], ["Zr", 0.1432, 0.7936, 0.6011], ["Zr", 0.9085, 0.2522, 0.7942], ["O", 0.3803, 0.8874, 0.7172], ["Zr", 0.7735, 0.2836, 0.7071], ["O", 0.2745, 0.3862, 0.9527], ["Zr", 0.8642, 0.7449, 0.8782], ["Zr", 0.8787, 0.3616, 0.9024], ["O", 0.8965, 0.1225, 0.8374], ["O", 0.0625, 0.3069, 0.7741], ["O", 0.8368, 0.2483, 0.5871], ["O", 0.9936, 0.1076, 0.7627], ["O", 0.6617, 0.5507, 0.809], ["O", 0.5516, 0.4606, 0.8805], ["Zr", 0.4967, 0.9047, 0.7673], ["Zr", 0.304, 0.6882, 0.8216], ["Zr", 0.8831, 0.397, 0.6206], ["O", 0.2215, 0.7978, 0.663], ["Zr", 0.996, 0.2394, 0.5431], ["O", 0.244, 0.4531, 0.756], ["O", 0.9204, 0.2825, 0.6674], ["O", 0.4358, 0.0778, 0.7796], ["O", 0.6196, 0.3533, 0.7224], ["La", 0.155, 0.4365, 0.8253], ["O", 0.6582, 0.6162, 0.975], ["O", 0.6007, 0.5106, 0.5295], ["La", 0.1628, 0.2143, 0.9071], ["Zr", 0.3455, 0.9328, 0.6545], ["O", 0.9194, 0.3596, 0.4993], ["O", 0.5086, 0.2995, 0.9425], ["O", 0.6469, 0.8226, 0.5859], ["Zr", 0.5706, 0.687, 0.818], ["O", 0.9818, 0.7601, 0.5878], ["O", 0.4897, 0.7036, 0.549], ["O", 0.8735, 0.9709, 0.9594], ["O", 0.8618, 0.1376, 0.5174], ["O", 0.6896, 0.7135, 0.8777], ["O", 0.4529, 0.7069, 0.863], ["O", 0.0799, 0.0332, 0.8756], ["O", 0.0478, 0.356, 0.8799], ["Zr", 0.3947, 0.185, 0.828], ["Zr", 0.6347, 0.6366, 0.571], ["O", 0.7644, 0.1264, 0.6829], ["O", 0.1753, 0.0148, 0.792], ["O", 0.2689, 0.1883, 0.6217], ["O", 0.9839, 0.0408, 0.6685], ["O", 0.4345, 0.786, 0.9499], ["Zr", 0.3251, 0.669, 0.9227], ["O", 0.2085, 0.0324, 0.7058], ["O", 0.7216, 0.374, 0.6515], ["O", 0.1339, 0.147, 0.9754], ["La", 0.3394, 0.6436, 0.6566], ["O", 0.2121, 0.7232, 0.7586], ["O", 0.8072, 0.0073, 0.5944], ["O", 0.568, 0.5433, 0.6203], ["O", 0.0463, 0.8744, 0.7488], ["O", 0.0143, 0.4049, 0.581], ["O", 0.0932, 0.5547, 0.5162], ["O", 0.948, 0.2025, 0.9278], ["La", 0.6464, 0.3558, 0.8312], ["O", 0.9073, 0.7063, 0.7301], ["O", 0.3256, 0.299, 0.8737], ["O", 0.3984, 0.9903, 0.5916], ["Zr", 0.0484, 0.7108, 0.7812], ["Zr", 0.2203, 0.8907, 0.7473], ["La", 0.7073, 0.037, 0.8192], ["Zr", 0.8963, 0.0463, 0.9061], ["O", 0.8897, 0.3869, 0.9688], ["O", 0.7829, 0.5111, 0.9089], ["O", 0.468, 0.3272, 0.7978], ["O", 0.3271, 0.0547, 0.8667], ["O", 0.2171, 0.6483, 0.5979], ["O", 0.5587, 0.1747, 0.853], ["O", 0.7224, 0.5858, 0.7016], ["O", 0.7846, 0.4753, 0.5774], ["Zr", 0.1557, 0.1644, 0.7554], ["Zr", 0.2111, 0.939, 0.8525], ["O", 0.7354, 0.2837, 0.894], ["O", 0.4281, 0.8053, 0.6272], ["O", 0.1921, 0.8418, 0.5438], ["O", 0.0832, 0.8398, 0.8273], ["O", 0.9099, 0.6777, 0.8242], ["Zr", 0.8477, 0.6661, 0.6714], ["Zr", 0.817, 0.8326, 0.5882], ["O", 0.3602, 0.4234, 0.5134], ["O", 0.4198, 0.5889, 0.7938], ["O", 0.5951, 0.9844, 0.5279], ["O", 0.3846, 0.2941, 0.7179], ["O", 0.5026, 0.0511, 0.9317], ["O", 0.3878, 0.9012, 0.5083], ["La", 0.8691, 0.9388, 0.7154], ["La", 0.0671, 0.4272, 0.7122], ["Zr", 0.6335, 0.5793, 0.9126], ["O", 0.4591, 0.3142, 0.6279], ["O", 0.33, 0.8601, 0.8034], ["La", 0.8275, 0.5517, 0.7734], ["O", 0.8552, 0.38, 0.831], ["O", 0.9437, 0.5309, 0.6578], ["O", 0.7292, 0.0522, 0.8953], ["O", 0.1946, 0.642, 0.9659], ["La", 0.2355, 0.0427, 0.5473], ["O", 0.2399, 0.4563, 0.6493], ["La", 0.5289, 0.1593, 0.7225], ["Zr", 0.4926, 0.8604, 0.5657], ["Zr", 0.874, 0.129, 0.6325], ["O", 0.768, 0.6977, 0.533], ["La", 0.6279, 0.3579, 0.5761], ["O", 0.3821, 0.1785, 0.5432], ["La", 0.2075, 0.4632, 0.5641], ["O", 0.1599, 0.2459, 0.6942], ["O", 0.8449, 0.934, 0.7859], ["O", 0.4525, 0.5196, 0.7014], ["Zr", 0.1326, 0.1082, 0.6518], ["O", 0.1919, 0.97, 0.6179], ["O", 0.887, 0.905, 0.8662], ["O", 0.3023, 0.547, 0.8786], ["O", 0.2707, 0.8038, 0.8844]]}, "structure_after_r2scan": {"lattice_angstrom": [[12.012, 0.0, 0.0], [0.0, 12.012, 0.0], [0.0, 0.0, 31.633]], "sites_fractional": [["In", 0.9413, 0.9958, 0.4839], ["In", 0.2816, 0.262, 0.4902], ["In", 0.0116, 0.4617, 0.4643], ["In", 0.2528, 0.7866, 0.4836], ["In", 0.4916, 0.9861, 0.4717], ["In", 0.7625, 0.2711, 0.471], ["In", 0.4746, 0.4898, 0.4811], ["In", 0.7671, 0.7721, 0.4757], ["P", 0.1484, 0.353, 0.4238], ["As", 0.3733, 0.1307, 0.4309], ["P", 0.1104, 0.8847, 0.434], ["As", 0.3639, 0.6355, 0.4351], ["P", 0.617, 0.3872, 0.429], ["As", 0.8661, 0.1249, 0.4224], ["P", 0.627, 0.8692, 0.427], ["As", 0.8821, 0.6215, 0.4297], ["In", 0.0065, 0.2473, 0.3789], ["In", 0.239, 0.9992, 0.3832], ["In", 0.0093, 0.7512, 0.382], ["In", 0.2471, 0.5034, 0.3812], ["In", 0.5073, 0.2528, 0.3812], ["In", 0.7415, 0.9973, 0.3777], ["In", 0.4994, 0.7434, 0.3813], ["In", 0.7446, 0.504, 0.381], ["P", 0.125, 0.125, 0.3322], ["As", 0.375, 0.375, 0.3322], ["P", 0.125, 0.625, 0.3322], ["As", 0.375, 0.875, 0.3322], ["P", 0.625, 0.125, 0.3322], ["As", 0.875, 0.375, 0.3322], ["P", 0.625, 0.625, 0.3322], ["As", 0.875, 0.875, 0.3322], ["In", 0.004, 0.0, 0.2848], ["In", 0.246, 0.25, 0.2848], ["In", 0.004, 0.5, 0.2848], ["In", 0.246, 0.75, 0.2848], ["In", 0.504, 0.0, 0.2848], ["In", 0.746, 0.25, 0.2848], ["In", 0.504, 0.5, 0.2848], ["In", 0.746, 0.75, 0.2848], ["P", 0.125, 0.375, 0.2373], ["As", 0.375, 0.125, 0.2373], ["P", 0.125, 0.875, 0.2373], ["As", 0.375, 0.625, 0.2373], ["P", 0.625, 0.375, 0.2373], ["As", 0.875, 0.125, 0.2373], ["P", 0.625, 0.875, 0.2373], ["As", 0.875, 0.625, 0.2373], ["In", 0.004, 0.25, 0.1899], ["In", 0.246, 0.0, 0.1899], ["In", 0.004, 0.75, 0.1899], ["In", 0.246, 0.5, 0.1899], ["In", 0.504, 0.25, 0.1899], ["In", 0.746, 0.0, 0.1899], ["In", 0.504, 0.75, 0.1899], ["In", 0.746, 0.5, 0.1899], ["P", 0.125, 0.125, 0.1424], ["As", 0.375, 0.375, 0.1424], ["P", 0.125, 0.625, 0.1424], ["As", 0.375, 0.875, 0.1424], ["P", 0.625, 0.125, 0.1424], ["As", 0.875, 0.375, 0.1424], ["P", 0.625, 0.625, 0.1424], ["As", 0.875, 0.875, 0.1424], ["In", 0.0063, 0.9948, 0.0943], ["In", 0.2412, 0.2561, 0.095], ["In", 0.0019, 0.5023, 0.0942], ["In", 0.2465, 0.7484, 0.0928], ["In", 0.5055, 0.9973, 0.0946], ["In", 0.7451, 0.253, 0.0953], ["In", 0.5066, 0.4993, 0.0949], ["In", 0.75, 0.7486, 0.0919], ["P", 0.107, 0.3655, 0.0473], ["As", 0.3815, 0.1348, 0.048], ["P", 0.1189, 0.8653, 0.0402], ["As", 0.3679, 0.6101, 0.0471], ["P", 0.6411, 0.3899, 0.0465], ["As", 0.8733, 0.1224, 0.0512], ["P", 0.6206, 0.8699, 0.0447], ["As", 0.8899, 0.6311, 0.0411], ["In", 0.9783, 0.241, 0.9959], ["In", 0.2162, 0.0358, 0.0125], ["In", 0.0283, 0.7177, 0.9827], ["In", 0.2287, 0.4852, 0.0007], ["In", 0.5256, 0.2543, 0.005], ["In", 0.7407, 0.0077, 0.0033], ["In", 0.5113, 0.7222, 0.0021], ["In", 0.7742, 0.498, 0.9916], ["O", 0.6126, 0.9719, 0.7409], ["O", 0.9378, 0.7077, 0.9281], ["O", 0.4334, 0.5514, 0.9433], ["Zr", 0.9657, 0.9663, 0.809], ["Zr", 0.6961, 0.0937, 0.5488], ["O", 0.7349, 0.1981, 0.7717], ["O", 0.2486, 0.2084, 0.7897], ["O", 0.4194, 0.0762, 0.664], ["O", 0.8513, 0.8748, 0.5194], ["Zr", 0.3888, 0.4327, 0.7551], ["O", 0.139, 0.2824, 0.5297], ["O", 0.5909, 0.1506, 0.5948], ["O", 0.6464, 0.2341, 0.5184], ["O", 0.6543, 0.1489, 0.9818], ["O", 0.0174, 0.5269, 0.7714], ["O", 0.0124, 0.1487, 0.6012], ["O", 0.8644, 0.3658, 0.7435], ["Zr", 0.5953, 0.155, 0.9192], ["Zr", 0.3805, 0.4038, 0.91], ["O", 0.0577, 0.0906, 0.5146], ["Zr", 0.2927, 0.3004, 0.6606], ["Zr", 0.4248, 0.1422, 0.6003], ["O", 0.7727, 0.6681, 0.6112], ["O", 0.5338, 0.7344, 0.7625], ["O", 0.8292, 0.8312, 0.6583], ["O", 0.5598, 0.8713, 0.8268], ["La", 0.9097, 0.5872, 0.5507], ["O", 0.1363, 0.6212, 0.8297], ["Zr", 0.5966, 0.4885, 0.6821], ["La", 0.4512, 0.8994, 0.8907], ["Zr", 0.1365, 0.7793, 0.6003], ["Zr", 0.8914, 0.2424, 0.7959], ["O", 0.3605, 0.8894, 0.7198], ["Zr", 0.7551, 0.2817, 0.7087], ["O", 0.2581, 0.3763, 0.952], ["Zr", 0.8458, 0.7363, 0.8786], ["Zr", 0.8645, 0.3447, 0.9043], ["O", 0.878, 0.1107, 0.8382], ["O", 0.0481, 0.2913, 0.7778], ["O", 0.8132, 0.2453, 0.587], ["O", 0.9651, 0.0966, 0.7622], ["O", 0.6435, 0.539, 0.8067], ["O", 0.5329, 0.4543, 0.8803], ["Zr", 0.4842, 0.8917, 0.7663], ["Zr", 0.2863, 0.6818, 0.822], ["Zr", 0.8638, 0.394, 0.6206], ["O", 0.2281, 0.7771, 0.658], ["Zr", 0.9776, 0.2322, 0.5426], ["O", 0.2293, 0.4387, 0.7546], ["O", 0.8986, 0.2793, 0.6675], ["O", 0.447, 0.0652, 0.784], ["O", 0.6089, 0.3585, 0.7263], ["La", 0.1423, 0.4275, 0.8261], ["O", 0.6379, 0.6217, 0.9768], ["O", 0.5736, 0.5006, 0.5333], ["La", 0.1456, 0.202, 0.9074], ["Zr", 0.3354, 0.9185, 0.6552], ["O", 0.9051, 0.3487, 0.4979], ["O", 0.4899, 0.2897, 0.9419], ["O", 0.6433, 0.8143, 0.581], ["Zr", 0.5517, 0.6721, 0.8191], ["O", 0.9719, 0.7539, 0.5921], ["O", 0.4722, 0.6949, 0.5554], ["O", 0.8565, 0.9594, 0.9591], ["O", 0.8449, 0.1258, 0.5191], ["O", 0.6747, 0.6926, 0.8778], ["O", 0.4352, 0.6967, 0.865], ["O", 0.0591, 0.0223, 0.88], ["O", 0.0292, 0.3396, 0.878], ["Zr", 0.3784, 0.1769, 0.8275], ["Zr", 0.6265, 0.6289, 0.5718], ["O", 0.7373, 0.1271, 0.6832], ["O", 0.1497, 0.0083, 0.7947], ["O", 0.2456, 0.1712, 0.6202], ["O", 0.9581, 0.0404, 0.6703], ["O", 0.4259, 0.7766, 0.9488], ["Zr", 0.3128, 0.6619, 0.923], ["O", 0.1811, 0.0199, 0.7076], ["O", 0.7015, 0.3723, 0.6532], ["O", 0.1253, 0.143, 0.9769], ["La", 0.3529, 0.6273, 0.6446], ["O", 0.1964, 0.7164, 0.7611], ["O", 0.7873, 0.0045, 0.5967], ["O", 0.5504, 0.5447, 0.6239], ["O", 0.027, 0.8638, 0.7522], ["O", 0.9931, 0.3961, 0.5802], ["O", 0.0743, 0.5476, 0.5162], ["O", 0.9321, 0.1906, 0.9291], ["La", 0.6284, 0.3476, 0.8315], ["O", 0.9083, 0.6828, 0.7308], ["O", 0.2991, 0.2952, 0.8696], ["O", 0.3787, 0.9764, 0.5916], ["Zr", 0.0324, 0.7, 0.7827], ["Zr", 0.2001, 0.8842, 0.751], ["La", 0.6831, 0.0308, 0.8209], ["Zr", 0.8797, 0.036, 0.9058], ["O", 0.8946, 0.3795, 0.9687], ["O", 0.7523, 0.4896, 0.922], ["O", 0.4529, 0.3167, 0.7965], ["O", 0.301, 0.0527, 0.8676], ["O", 0.2113, 0.6342, 0.5927], ["O", 0.5389, 0.169, 0.8556], ["O", 0.7145, 0.5893, 0.7028], ["O", 0.7625, 0.4761, 0.5794], ["Zr", 0.131, 0.151, 0.7538], ["Zr", 0.1867, 0.9309, 0.855], ["O", 0.7212, 0.27, 0.895], ["O", 0.4395, 0.8059, 0.6314], ["O", 0.1807, 0.8319, 0.5429], ["O", 0.0645, 0.8302, 0.8296], ["O", 0.8922, 0.6686, 0.8249], ["Zr", 0.8427, 0.663, 0.6729], ["Zr", 0.8089, 0.8327, 0.5926], ["O", 0.3425, 0.4119, 0.5121], ["O", 0.3985, 0.5753, 0.7965], ["O", 0.5829, 0.9812, 0.5284], ["O", 0.3829, 0.2939, 0.7125], ["O", 0.4901, 0.0358, 0.9331], ["O", 0.3823, 0.8885, 0.5081], ["La", 0.8211, 0.9536, 0.7162], ["La", 0.0551, 0.4214, 0.713], ["Zr", 0.6059, 0.5724, 0.9165], ["O", 0.4282, 0.3065, 0.6203], ["O", 0.3116, 0.8554, 0.8058], ["La", 0.8152, 0.5394, 0.7745], ["O", 0.8346, 0.3715, 0.8322], ["O", 0.931, 0.5234, 0.6569], ["O", 0.7105, 0.0415, 0.8954], ["O", 0.1821, 0.6358, 0.966], ["La", 0.2126, 0.032, 0.5488], ["O", 0.2241, 0.4431, 0.6477], ["La", 0.5144, 0.149, 0.7222], ["Zr", 0.4839, 0.8543, 0.566], ["Zr", 0.8548, 0.1295, 0.6331], ["O", 0.7445, 0.6666, 0.5258], ["La", 0.6063, 0.3518, 0.5785], ["O", 0.3597, 0.1609, 0.5407], ["La", 0.1891, 0.451, 0.5633], ["O", 0.142, 0.2346, 0.6937], ["O", 0.8189, 0.9228, 0.7861], ["O", 0.441, 0.5235, 0.7029], ["Zr", 0.1113, 0.0919, 0.6519], ["O", 0.1698, 0.954, 0.6195], ["O", 0.8682, 0.8951, 0.8659], ["O", 0.2851, 0.5376, 0.8801], ["O", 0.2536, 0.7984, 0.8867]]}, "definitions": "The barrier for holes is the channel's valence edge less the insulator's, and that for electrons is the insulator's conduction edge less the channel's. By our own rule, the glass's valence edge passes over one filled level for every 20 anions, which in oxides usually puts it 0.2 to 0.7 eV under the highest, and with nitrogen can put it further. Its conduction edge passes over up to as many empty levels that are spread over fewer than ten atoms.", "run_times": ["r²SCAN and HSE06 on the channel's crystal in our DFT code (8 atoms): 118 s on 16 vCPUs (AMD EPYC).", "melt, quench and vibrations of the glass with PET-MAD, 6 runs (97 atoms): 1,274 to 2,112 s each on 4 vCPUs (AMD EPYC, Intel Xeon).", "r²SCAN relaxation of the glass in our DFT code, 6 runs (97 atoms): 145 to 419 s each on 16 vCPUs (AMD EPYC).", "levels of the glass in our DFT code, once with HSE06 and twice with dielectric-dependent PBE0, 6 runs (97 atoms): 240 to 477 s each on 16 vCPUs (AMD EPYC, Intel Xeon).", "melt and quench of the insulator on the channel with PET-MAD, 10 runs (234 atoms): 1,081 to 1,976 s each on 16 vCPUs (AMD EPYC).", "r²SCAN relaxation of the stack in our DFT code, 10 runs (234 atoms): 307 to 572 s each on 16 vCPUs (AMD EPYC, Intel Xeon)."]}